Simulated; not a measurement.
{"formula": "Rb4MgH6", "space_group": "P4/mnc", "property": "spin–orbit splittings at the band edges", "method": {"name": "r²SCAN with spin–orbit coupling", "program": "dft", "known_error": "In our tests on 11 semiconductors with no atom heavier than tellurium, r²SCAN's split-off energies were typically 5% under the measured ones (in Carrier and Wei, arXiv:cond-mat/0403409), while its gaps are usually too narrow, and its spin splittings have had only one test against measurement (Sakano et al., arXiv:1205.3005)."}, "notes": ["The bands, and so the gap, were made self-consistent with spin–orbit coupling, with no atom moved.", "The crystal has an inversion, which with time reversal keeps every level twofold, so no band's spins are split.", "The remaining notes are on the crystal's structure and ground state.", "The gap in r²SCAN is typically 20 to 30% too narrow, by our tests."], "structure": {"cell": {"a": 7.756, "c": 8.21}, "sites": [["Rb", "8g", 0.1703, 0.6703, 0.25], ["Mg", "2a", 0, 0, 0], ["H", "4e", 0, 0, 0.2383], ["H", "8h", 0.0839, 0.2593, 0]], "relaxed_in": "r²SCAN", "starting_structure": "a calculated one from the Alexandria database"}, "values": {"r²SCAN_gap_without_the_coupling_eV": 2.58, "r²SCAN_gap_with_the_coupling_eV": 2.58, "valence_top_at": "A", "conduction_bottom_at": "Γ", "valence_spin_splitting_meV": 0, "valence_spin_splitting_coefficient_α_eV_Å": 0, "conduction_spin_splitting_meV": 0, "conduction_spin_splitting_coefficient_α_eV_Å": 0}, "ground_state": {"method": "r²SCAN", "program": "dft", "energy_above_hull_meV_per_atom": 53, "magnetic_order": "none"}, "notes_on_the_results": {"notes": ["Without the coupling, neither edge is a threefold level that lies clear of the other bands, so no split-off energy is given."]}, "run_times": {"this_property": ["r²SCAN+SOC single point with band energies (22 atoms, 3×3×3 k-mesh, with a search for the band edges over many further k-points): 10 s on 16 vCPUs (Intel Xeon)."]}}